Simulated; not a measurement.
{"formula": "TiCo", "space_group": "Pm-3m", "property": "Bader charges", "method": {"name": "r²SCAN, with Bader's analysis of the density", "program": "our DFT code", "known_error": "In our tests on over 100 crystals, our DFT code's and VASP's mean charges of an element differed by 0.01 e in the median, and by about 0.3 e at most, in perchlorates, where our DFT code's match a calculation with all the electrons."}, "notes": ["A Bader charge is not an oxidation state: in a salt it's usually smaller, and in an alloy it also counts how the atoms share the space.", "Our own script averages the atoms' charges, and gives any maximum of the density on a bond between two like atoms of a non-metal or metalloid to those atoms.", "Electrons between the atoms, as in an electride, count as an atom's unless the density has a maximum there.", "The remaining notes are on the crystal's structure and ground state.", "r²SCAN can give a metal moments that are too large, or that the real one lacks, and can choose the wrong order."], "structure": {"cell": {"a": 2.988}, "sites": [["Ti", "1a", 0, 0, 0], ["Co", "1b", 0.5, 0.5, 0.5]], "relaxed_in": "r²SCAN", "starting_structure": "a calculated one from the Materials Project"}, "values": {"mean_charges_e": {"Ti": 1.32, "Co": -1.32}, "mean_basin_volumes_Å3": {"Ti": 9.9, "Co": 16.8}}, "ground_state": {"method": "r²SCAN", "program": "our DFT code", "energy_above_hull_meV_per_atom": 0, "magnetic_order": "ferromagnetic"}, "run_times": {"this_property": ["Our DFT code, r²SCAN single point with Bader charges (2 atoms, 8,192 k-points, spin-polarised): 9 s on 4 vCPUs (AMD EPYC)."]}}